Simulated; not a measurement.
{"formula": "Ga7AlSb8", "space_group": "F-43m", "property": "point defect", "of": {"defect": "Sb on Al's site"}, "method": {"name": "DD-RSH-CAM supercell at one k-point, with the atoms relaxed from where r²SCAN+rVV10 left them after a search in PBEsol, and corrected for its size, with r²SCAN+rVV10's changes of energy in a larger supercell of 128 atoms", "program": "Our DFT code for the hybrid's energies, with VASP 6.6.1 for the search and the defect's orbitals, our DFT code for the band gap and the permittivities, and pydefect 0.10.1 for the correction", "known_error": "This sort of defect wasn't checked systematically, but donors' levels deeper than 0.1 eV were 0.4 eV from measured ones on average, and anion vacancies' 0.2 eV; those tests had no larger supercell and no relaxation in the hybrid. Those checks against measurement, and any on this hybrid's levels in the notes, took its energies from VASP, and weren't repeated with our DFT code's, which are used here."}, "notes": ["Charges from +2 to 0 were calculated, in a supercell of 64 atoms whose images lie 12.2 Å apart. There, at one mean-value k-point, away from Γ, VASP relaxed ten defect structures with PBEsol, and then, with r²SCAN+rVV10, the best at each charge that the defect held. A relaxation stops, often at its first step in the second functional, once it is predicted to gain under 4 meV more in the first or 8 meV in the second, and that gain is counted. One that runs out of steps may have up to 50 meV left. The size correction (after Kumagai and Oba) uses a static permittivity of 15.6.", "Only the nearest neighbours are listed, so longer bonds may be left out.", "The remaining notes are on the crystal's structure and ground state.", "Without spin–orbit coupling, a narrow gap in r²SCAN+rVV10 of a compound of Sb, Te, Hg or Tl can be too wide as well as too narrow.", "With spin–orbit coupling a gap in r²SCAN+rVV10 is usually too narrow, so it needn't be nearer the real one than the gap without."], "caution": "Some of these results are doubtful; see the notes after them.", "values": {"host_band_gap_eV": 1.03, "stable_charges": [2, 1, 0], "further_charges_may_be_stable": true, "transition_levels": [{"charges": "+2/+1", "above_valence_band_eV": 0.43, "below_conduction_band_eV": 0.59}, {"charges": "+1/0", "above_valence_band_eV": 0.79, "below_conduction_band_eV": 0.24}], "capture_of_a_carrier": {"charge_before": 2, "captures": "electron", "zero_phonon_line_eV": 0.59, "relaxation_energy_eV": null, "mean_phonon_energy_meV": null, "huang_rhys_factor": null, "classical_barrier_to_nonradiative_capture_eV": null, "emission_peak_if_radiative_eV": null, "emission_width_at_300_K_eV": null}}, "structure": {"cell": {"a": 12.222}, "sites": [["Ga", "4a", 0, 0, 0], ["Ga", "24g", 0.0002, 0.25, 0.25], ["Al", "4b", 0.5, 0.5, 0.5], ["Sb", "16e", 0.3746, 0.3746, 0.3746], ["Sb", "16e", 0.875, 0.875, 0.875]], "relaxed_in": "r²SCAN+rVV10", "starting_structure": "an ordered model of a disordered alloy, made by putting other elements into a structure from the Materials Project or the Crystallography Open Database and relaxing it with the learned potential PET-OMat"}, "ground_state": {"method": "r²SCAN+rVV10", "program": "our DFT code", "energy_above_hull_meV_per_atom": 1, "magnetic_order": "none"}, "notes_on_the_results": {"notes": ["VASP then relaxed the perfect cell and three of the defect's structures in DD-RSH-CAM, on the same lattice but without dispersion forces. The perfect cell's atoms moved by up to 0.01 Å, which gained 0.01 eV, and the defect's structures were given the same moves beforehand. The valence-band top is the perfect cell's highest level, moved by r²SCAN's step from its k-point to the true top, and the gap of 1.0 eV is DD-RSH-CAM's by our DFT code. These values leave out spin–orbit coupling, which narrows the ground state's gap by 0.21 eV. DD-RSH-CAM's share of exact exchange falls from 100% at short range to 7% at long range, which is the inverse of the crystal's electronic permittivity, and is half way between at 0.4 Å. Our DFT code then relaxed each of VASP's DD-RSH-CAM supercells further, with its own PAW files, starting from VASP's spins, and sought no other spin. The hybrid's structures, energies and forces, the potentials for its size corrections and the perfect cell's moves, gain and levels are all our DFT code's. VASP's runs give only the shapes and heights of the defect's orbitals, which decide whether a state counts, and the atoms' shares of the spin.", "With r²SCAN+rVV10, VASP also relaxed the states that are stable or nearly so in a larger supercell, of 128 atoms whose images lie 17.3 Å apart, and corrected them likewise. That changed their energies by +0.02 eV at +2, +0.06 eV at +1 and +0.24 eV at 0. DD-RSH-CAM wasn't run in that cell, and its energies at those charges are given the same changes. A still larger cell might move a level by up to as much again, either way.", "As the Fermi level rises through the gap, the defect's charge goes from +2 to +1, then 0. (+2/+1) lies 0.43 eV above the valence-band top and 0.59 eV below the conduction-band bottom. (+1/0) lies 0.79 eV above the valence-band top and 0.24 eV below the conduction-band bottom. No negative state was found to be stable in the gap.", "Counting from the valence-band top, the study from r²SCAN+rVV10's energies, in HSE06's gap of 0.9 eV, has (+2/+1) at 0.34 eV; (+1/0) at 0.74 eV. That puts (+2/+1) 0.58 eV and (+1/0) 0.19 eV below HSE06's conduction-band bottom.", "At a charge of +2, it has 4 Sb at 2.82 Å, where Al had 4 Sb at 2.65 Å. At a charge of +1, with one unpaired electron and 70% of the atoms' spin on four Sb, it has 4 Sb at 2.86 Å, where Al had 4 Sb at 2.65 Å. At a charge of 0, it has 4 Sb at 2.88 Å, where Al had 4 Sb at 2.65 Å, and lies 0.4 Å off the site.", "At a charge of +2 the defect can capture an electron from the conduction-band bottom, which frees 0.59 eV. The energy that the atoms then give to phonons is uncertain, since before they move the captured carrier may lie partly in a band, so it isn't given, and nor is what follows from it. Any error in DD-RSH-CAM's gap passes into these energies. This hybrid's light wasn't checked against measurement.", "No run was made at a negative charge, since the search stops where PBEsol shows no level of the defect's own for more electrons, so such a state isn't ruled out. Not every starting structure settled in the search for a distortion that traps an electron at a charge of +2, so a lower state at a charge of +1 may have been missed."]}, "run_times": {"this_property": ["Our DFT code, r²SCAN DFPT permittivity and Born charges with their ground state (16 atoms, 5×5×5 k-mesh, further k-points of its own for the field's response): 93 s on 16 vCPUs (AMD EPYC).", "Our DFT code, RPA@r²SCAN dielectric matrix at one q-point with its ground state (16 atoms, 1 k-point, 1,904 empty bands, 150 eV screening cutoff): 34 s on 16 vCPUs (AMD EPYC).", "Our DFT code, DD-RSH-CAM single point (16 atoms, 4×4×4 k-mesh): 86 s on 16 vCPUs (AMD EPYC).", "Our DFT code, DD-RSH-CAM's screened stand-in single point with band energies (16 atoms, 4×4×4 k-mesh, bands at 1 k-point): 2.6 min on 16 vCPUs (Intel Xeon).", "Our DFT code, r²SCAN single point, 2 runs (16 atoms): 11 s (3×3×3 k-mesh) and 19 s (5×5×5 k-mesh) on 4 vCPUs (AMD EPYC).", "Our DFT code, r²SCAN single point with band energies (16 atoms, 4×4×4 k-mesh, bands at 32 k-points): 13 s on 16 vCPUs (AMD EPYC).", "Our DFT code, r²SCAN single point with band energies, 3 runs (16 atoms, 4×4×4 k-mesh): from 15 s (bands at 4 k-points) to 25 s (bands at 11 k-points) on 4 vCPUs (AMD EPYC), summing to 61 s.", "Our DFT code, HSE06 single point with band energies (16 atoms, 4×4×4 k-mesh, bands at 1 k-point): 1.8 min on 16 vCPUs (AMD EPYC).", "Our DFT code, r²SCAN DFPT Γ-point phonons, permittivity and Born charges with their ground state (16 atoms, 5×5×5 k-mesh, further k-points of its own for the field's response): 2.7 min on 16 vCPUs (AMD EPYC).", "pydefect, finite-size charge corrections, 15 runs: 2 to 4 s each on 4 vCPUs, summing to 38 s.", "pydefect, finite-size charge corrections: 3 s on 16 vCPUs (AMD EPYC).", "Our DFT code, DD-RSH-CAM single point of a supercell, 2 runs (64 atoms, 1 k-point): 84 s (spin-polarised) and 2.0 min on 16 vCPUs (Intel Xeon).", "Our DFT code, DD-RSH-CAM further relaxation of a supercell's atoms, 4 runs (64 atoms, 1 k-point): from 1.8 min (2 steps) to 6.9 min (spin-polarised, 3 steps) on 16 vCPUs (Intel Xeon), summing to 16 min.", "Its runs, timed or not, include those on the perfect crystal, and the semilocal search for the defect's structures."]}}